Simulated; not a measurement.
{"material": "amorphous SiO₂/largely crystalline HfO₂ with an oxide layer of 50% B and 50% P", "family": "dipole layers between amorphous silica and largely crystalline hafnia", "design": {"dopant": "P", "codopant": "B", "share": 50}, "added_cations_1e14_per_cm2": {"B": 3.63, "P": 3.63}, "method": "Learned potentials made this structure. NEP89 quenched the two films, and PET-MAD relaxed them, and then, with every mass set to 25 u, melted the middle of the stack at 5000 K, held it at 3200 K for 4.5 ps, cooled it to 1400 K in 9 ps and then to 100 K, and relaxed it. r²SCAN at 500 eV (PAW, Γ point, dipole correction) then relaxed it for up to 12 steps, towards 0.12 eV/Å. Atoms tagged 0 stayed where the potentials put them, and those tagged 2 moved as one body. The undoped stacks' and crystalline oxides' values were calculated beforehand in the DFT code, with the same PAW files. A threshold shift is the vacuum step of a blank, which is the same stack with a layer of HfO₂, less this stack's. In trials with P alone, no chain of bonds joined the silica to the hafnia in 3 of 16 cells. The shift of such a cell is that of two separate faces with the oxide between them, and not of a bonded gate stack.", "check_against_measurements": "This method missed its check: for six elements, differences between mean shifts were 0.32 V off, where 0.25 was allowed and predicting no change gives 0.44. That supports a large change's direction, and not its size. The other quantities are unchecked. No measured shift was compared for B. No measured shift was compared for P.", "limits": "There is no silicon channel, gate metal or fixed charge, and the layer was put at the interface by hand. The potentials have no explicit long-range electrostatics. PET-MAD's energies favour large dipoles more than r²SCAN's do, so it probably exaggerates differences between layers. The slab's free faces can set its gap. The melt's height is fixed by an assumed volume for each oxide, which the added thickness mostly repeats.", "note": "This is one small glass. Its step scatters from glass to glass by 0.6 to 1.2 V, depending on the layer, so only the mean of many is a prediction. A state's shares are as the DFT code divides it among the atoms, and another division would give other shares.", "zero_of_the_shifts": "The blank only adds HfO₂ to HfO₂, which should shift nothing, yet its vacuum step lies 0.26 ± 0.05 V from that of the stack with no layer, for an unknown cause. So the zero of these shifts is unsure by about that much, and those from the blank were mostly more negative than the measured ones.", "threshold_shift_of_all_cells_V": {"mean": -0.343, "standard_error": 0.113, "cells": 126, "mean_from_the_stack_with_no_layer": -0.078}, "r2SCAN": {"vacuum_step_hafnia_less_silica_eV": -2.344, "slab_gap_eV": 3.745, "highest_filled_state_shares": {"O": 0.95, "Si": 0.02, "Hf": 0.02, "B": 0.01, "P": 0.0}, "lowest_empty_state_shares": {"O": 0.39, "Si": 0.0, "Hf": 0.61, "B": 0.0, "P": 0.0}, "threshold_shift_V": 1.068, "largest_force_left_eV_per_angstrom": 0.091, "dopants": {"B": {"effective_coordination_number": 3.12, "oxygen_bond_angstrom": 1.39, "share_of_its_oxygens_on_Si": 0.5, "share_of_its_oxygens_on_Hf": 0.42}, "P": {"effective_coordination_number": 3.96, "oxygen_bond_angstrom": 1.538, "share_of_its_oxygens_on_Si": 0.12, "share_of_its_oxygens_on_Hf": 0.81}}, "Si_O_Si_bridges": 42, "oxygens_on_one_Si": 12, "O_O_bonds": 0}, "structure_from_the_learned_potentials": {"cell_angstrom": [10.5, 10.5, 30.0], "elements": "O O O O O O Si O Si Si Si O O O O O Si Si Si O O O O O O Si Si Si O O O Si O O O O Si O O O O Si O O O O Si Si O O Si Si O O Si O O O O O Si Si Si Si O O O Si O O O Si O O Hf O O Hf Hf Hf O O O Hf O O O O Hf O O O Hf O O Hf O O O O Hf O Hf O O Hf O O O O O O Hf Hf Hf O Hf Hf O O O Hf Hf O Hf O O O Hf O Hf O O O O O O O O Hf Hf O O Hf O O O O B O O P O O O P B O O O O P P O B O O B", "tags": "010001100100101110101101100111011110100001101111011100001100000110101010222211121121122122122121222111221222211122111111122211121211212121222211111111111111111111111111", "positions_angstrom": [[2.609, 7.785, 8.497], [6.567, 6.124, 11.7], [5.663, 5.964, 8.714], [4.306, 8.141, 6.549], [8.296, 1.01, 6.386], [8.428, 8.147, 12.099], [8.894, 9.694, 12.221], [8.242, 5.737, 7.709], [5.286, 4.387, 8.648], [8.978, 3.98, 11.587], [10.488, 8.053, 6.663], [6.395, 3.799, 7.639], [3.332, 2.731, 11.69], [2.153, 3.563, 5.929], [5.356, 4.04, 10.242], [1.192, 9.638, 9.791], [2.32, 3.941, 12.012], [8.825, 5.439, 6.223], [1.27, 8.071, 9.361], [3.838, 4.085, 7.986], [4.386, 1.37, 10.051], [2.896, 5.458, 11.978], [0.274, 1.742, 6.219], [5.209, 4.332, 12.911], [5.008, 9.611, 12.976], [6.728, 1.001, 6.716], [0.624, 3.317, 6.463], [3.57, 8.905, 13.201], [7.965, 7.069, 9.82], [9.435, 10.428, 10.884], [6.477, 1.127, 8.344], [5.519, 0.377, 9.426], [1.743, 3.681, 13.56], [6.313, 10.226, 10.674], [9.699, 4.264, 15.91], [6.797, 8.0, 7.733], [0.464, 3.256, 9.617], [1.538, 8.068, 6.145], [9.853, 0.628, 8.413], [2.889, 5.972, 6.474], [6.051, 10.086, 6.292], [2.083, 6.871, 11.998], [0.872, 1.72, 10.003], [4.785, 4.361, 5.569], [6.42, 0.706, 15.148], [9.43, 3.522, 10.088], [5.262, 3.922, 14.466], [0.091, 0.318, 9.807], [9.567, 6.902, 5.925], [7.411, 3.615, 11.689], [6.068, 0.089, 12.242], [8.042, 6.756, 11.388], [9.976, 4.324, 5.893], [4.895, 9.647, 8.614], [7.15, 6.618, 8.526], [6.222, 2.207, 5.732], [5.312, 1.544, 12.25], [1.164, 7.113, 10.656], [7.487, 4.775, 5.46], [0.604, 3.731, 8.018], [3.409, 4.463, 6.452], [5.507, 8.925, 7.295], [6.265, 3.812, 6.018], [6.106, 4.56, 11.615], [3.218, 8.045, 11.876], [0.049, 7.833, 8.315], [0.964, 9.064, 15.258], [2.859, 7.511, 6.914], [9.124, 5.603, 11.747], [9.984, 9.557, 6.314], [7.598, 10.495, 12.817], [9.77, 0.587, 6.807], [8.89, 3.659, 22.526], [1.898, 8.91, 22.533], [7.141, 10.324, 23.011], [3.641, 1.264, 24.54], [0.265, 4.978, 20.902], [3.549, 0.69, 19.212], [1.793, 3.737, 20.362], [5.392, 2.411, 24.114], [0.623, 1.734, 17.551], [5.607, 7.627, 17.229], [3.646, 8.955, 24.491], [0.279, 0.828, 19.372], [3.116, 8.05, 17.046], [1.894, 6.188, 22.723], [7.144, 6.514, 24.535], [10.45, 7.712, 20.071], [7.142, 5.074, 23.01], [1.893, 3.66, 22.529], [0.268, 6.405, 16.684], [5.396, 3.657, 22.527], [3.642, 10.323, 23.015], [7.181, 4.903, 20.907], [8.892, 8.908, 22.529], [6.321, 5.805, 17.028], [0.144, 6.514, 24.538], [5.391, 0.936, 22.726], [7.143, 1.265, 24.536], [2.165, 1.772, 20.103], [10.27, 2.777, 14.604], [6.562, 3.003, 14.756], [8.892, 2.411, 24.111], [3.644, 3.706, 24.485], [3.484, 7.477, 20.402], [1.895, 7.659, 24.115], [1.893, 0.938, 22.725], [0.142, 1.266, 24.538], [3.645, 6.512, 24.536], [5.182, 1.819, 19.733], [7.067, 7.783, 20.054], [3.672, 4.444, 20.741], [0.143, 10.325, 23.014], [3.643, 5.074, 23.009], [8.791, 8.755, 20.415], [8.924, 10.399, 19.074], [5.577, 3.805, 20.233], [1.908, 7.11, 15.298], [7.604, 2.753, 19.633], [1.836, 9.932, 18.994], [8.574, 1.809, 15.037], [5.394, 7.66, 24.111], [1.893, 2.411, 24.113], [0.142, 8.956, 24.489], [5.184, 8.459, 20.515], [3.782, 10.058, 20.915], [10.302, 2.583, 20.169], [8.893, 0.935, 22.723], [1.733, 8.533, 20.444], [5.391, 8.908, 22.527], [7.09, 0.925, 19.286], [6.987, 10.2, 20.866], [5.394, 6.186, 22.721], [1.907, 3.797, 18.283], [7.14, 8.957, 24.486], [5.698, 4.691, 18.485], [7.143, 3.708, 24.488], [3.543, 7.987, 14.497], [0.14, 3.707, 24.485], [0.143, 5.075, 23.011], [8.894, 7.66, 24.114], [8.894, 6.187, 22.724], [0.17, 10.084, 20.98], [9.007, 4.147, 20.221], [10.205, 9.67, 13.201], [0.717, 0.989, 14.505], [1.261, 6.991, 13.384], [1.662, 3.106, 15.838], [7.237, 1.843, 14.981], [3.836, 3.286, 14.824], [1.312, 4.064, 10.734], [0.92, 10.04, 14.114], [3.127, 1.757, 17.468], [4.863, 9.773, 16.196], [8.248, 6.126, 16.697], [9.632, 5.43, 16.91], [4.34, 1.909, 11.326], [4.629, 9.365, 18.625], [9.725, 3.231, 12.794], [9.482, 4.874, 18.373], [2.549, 5.276, 15.24], [4.469, 8.65, 17.211], [1.863, 2.615, 17.29], [5.565, 5.224, 15.391], [5.937, 0.2, 16.284], [2.269, 9.998, 13.305], [6.424, 0.543, 17.496], [2.582, 3.948, 14.829]]}, "structure_after_r2SCAN": {"cell_angstrom": [10.5, 10.5, 30.0], "elements": "O O O O O O Si O Si Si Si O O O O O Si Si Si O O O O O O Si Si Si O O O Si O O O O Si O O O O Si O O O O Si Si O O Si Si O O Si O O O O O Si Si Si Si O O O Si O O O Si O O Hf O O Hf Hf Hf O O O Hf O O O O Hf O O O Hf O O Hf O O O O Hf O Hf O O Hf O O O O O O Hf Hf Hf O Hf Hf O O O Hf Hf O Hf O O O Hf O Hf O O O O O O O O Hf Hf O O Hf O O O O B O O P O O O P B O O O O P P O B O O B", "tags": "010001100100101110101101100111011110100001101111011100001100000110101010222211121121122122122121222111221222211122111111122211121211212121222211111111111111111111111111", "positions_angstrom": [[2.609, 7.785, 8.497], [6.618, 6.171, 11.68], [5.663, 5.964, 8.714], [4.306, 8.141, 6.549], [8.296, 1.01, 6.386], [8.474, 8.2, 12.086], [8.954, 9.739, 12.217], [8.242, 5.737, 7.709], [5.286, 4.387, 8.648], [9.034, 4.054, 11.561], [10.488, 8.053, 6.663], [6.395, 3.799, 7.639], [3.405, 2.794, 11.655], [2.153, 3.563, 5.929], [5.409, 4.038, 10.237], [1.226, 9.676, 9.745], [2.408, 4.018, 11.94], [8.825, 5.439, 6.223], [1.274, 8.104, 9.342], [3.838, 4.085, 7.986], [4.399, 1.365, 10.045], [2.976, 5.537, 11.89], [0.274, 1.742, 6.219], [5.252, 4.403, 12.871], [5.066, 9.72, 12.94], [6.728, 1.001, 6.716], [0.624, 3.317, 6.463], [3.642, 8.995, 13.136], [7.992, 7.096, 9.798], [9.496, 10.467, 10.888], [6.477, 1.127, 8.344], [5.53, 0.373, 9.417], [1.846, 3.791, 13.495], [6.367, 10.258, 10.654], [9.842, 4.402, 15.805], [6.797, 8.0, 7.733], [0.495, 3.287, 9.608], [1.538, 8.068, 6.145], [9.853, 0.628, 8.413], [2.889, 5.972, 6.474], [6.051, 10.086, 6.292], [2.165, 6.948, 11.947], [0.887, 1.755, 10.004], [4.785, 4.361, 5.569], [6.479, 0.92, 15.016], [9.468, 3.585, 10.069], [5.341, 4.073, 14.433], [0.124, 0.351, 9.787], [9.567, 6.902, 5.925], [7.474, 3.679, 11.699], [6.146, 0.173, 12.209], [8.088, 6.811, 11.366], [9.976, 4.324, 5.893], [4.895, 9.647, 8.614], [7.15, 6.618, 8.526], [6.222, 2.207, 5.732], [5.413, 1.639, 12.195], [1.183, 7.181, 10.661], [7.487, 4.775, 5.46], [0.604, 3.731, 8.018], [3.409, 4.463, 6.452], [5.507, 8.925, 7.295], [6.265, 3.812, 6.018], [6.163, 4.607, 11.585], [3.303, 8.116, 11.822], [0.049, 7.833, 8.315], [1.08, 9.183, 15.242], [2.859, 7.511, 6.914], [9.18, 5.671, 11.735], [9.984, 9.557, 6.314], [7.667, 10.561, 12.798], [9.77, 0.587, 6.807], [9.03, 3.838, 22.395], [2.037, 9.088, 22.402], [7.28, 10.502, 22.88], [3.78, 1.442, 24.409], [0.398, 5.16, 20.777], [3.69, 0.887, 19.09], [1.929, 3.924, 20.231], [5.532, 2.589, 23.983], [0.744, 1.913, 17.445], [5.781, 7.858, 17.099], [3.786, 9.134, 24.36], [0.406, 1.013, 19.248], [3.268, 8.202, 16.999], [2.033, 6.367, 22.592], [7.283, 6.693, 24.404], [10.608, 7.921, 19.95], [7.282, 5.252, 22.878], [2.033, 3.839, 22.397], [0.368, 6.558, 16.6], [5.535, 3.836, 22.396], [3.781, 10.501, 22.883], [7.316, 5.083, 20.783], [9.032, 9.086, 22.398], [6.424, 6.006, 16.892], [0.283, 6.693, 24.406], [5.53, 1.115, 22.594], [7.282, 1.444, 24.404], [2.306, 1.962, 19.986], [10.387, 2.88, 14.528], [6.687, 3.235, 14.781], [9.031, 2.59, 23.98], [3.783, 3.884, 24.354], [3.647, 7.676, 20.278], [2.034, 7.838, 23.984], [2.032, 1.116, 22.594], [0.281, 1.444, 24.407], [3.784, 6.691, 24.405], [5.314, 2.012, 19.62], [7.227, 7.974, 19.938], [3.81, 4.631, 20.619], [0.282, 10.503, 22.882], [3.782, 5.252, 22.878], [8.946, 8.956, 20.274], [9.054, 10.603, 18.955], [5.718, 3.992, 20.097], [2.016, 7.221, 15.237], [7.735, 2.926, 19.519], [1.977, 10.135, 18.867], [8.666, 1.965, 14.994], [5.533, 7.839, 23.98], [2.032, 2.589, 23.982], [0.281, 9.134, 24.358], [5.345, 8.658, 20.385], [3.902, 10.241, 20.792], [10.447, 2.764, 20.059], [9.032, 1.113, 22.592], [1.898, 8.735, 20.309], [5.53, 9.087, 22.395], [7.213, 1.113, 19.14], [7.113, 10.392, 20.733], [5.533, 6.364, 22.59], [2.031, 3.978, 18.16], [7.28, 9.135, 24.354], [5.829, 4.894, 18.362], [7.282, 3.886, 24.356], [3.65, 8.093, 14.443], [0.279, 3.886, 24.353], [0.282, 5.254, 22.879], [9.033, 7.839, 23.983], [9.033, 6.366, 22.592], [0.311, 10.27, 20.856], [9.138, 4.317, 20.097], [10.255, 9.714, 13.213], [0.797, 1.078, 14.433], [1.364, 7.086, 13.347], [1.766, 3.241, 15.736], [7.331, 2.041, 14.921], [3.94, 3.399, 14.807], [1.377, 4.111, 10.684], [0.996, 10.12, 14.069], [3.254, 1.937, 17.36], [4.937, 9.979, 16.088], [8.354, 6.246, 16.55], [9.742, 5.568, 16.79], [4.406, 1.963, 11.291], [4.79, 9.566, 18.513], [9.827, 3.295, 12.73], [9.589, 5.021, 18.251], [2.656, 5.394, 15.171], [4.606, 8.842, 17.102], [1.986, 2.786, 17.184], [5.598, 5.43, 15.3], [6.012, 0.407, 16.153], [2.32, 10.062, 13.23], [6.519, 0.763, 17.355], [2.684, 4.069, 14.753]]}, "run_times": ["melt and quench of 2 cells with the learned potential PET-MAD, 64 runs (168 atoms): 2,124 to 6,098 s each on 4 vCPUs (AMD EPYC, Intel Xeon).", "r²SCAN relaxation, 128 runs (168 atoms): 118 to 1,279 s each on 16 vCPUs (AMD EPYC, Intel Xeon).", "HSE06 single point, 4 runs (168 atoms): 417 to 1,063 s each on 16 vCPUs (AMD EPYC, Intel Xeon)."]}